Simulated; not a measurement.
{"step": "CHNH2* → NH2* + CH*", "face": "CoSi(100)", "about": "Part of a network of reactions for the thermal atomic layer deposition of CoSi on itself. The slab was cut from the crystal at rev-vdW-DF2's lattice (a = 4.419 Å), and is 7.5 Å thick, with its lowest 50% of atoms held and Co and Si outermost. In rev-vdW-DF2 it had the lowest surface energy, by only 1 to 3%, of 29 endings of 6 low-index faces that aren't polar, each in its smallest cell, at chemical potentials midway between those of the film's equilibria with its two neighbouring solids. In rev-vdW-DF2's tests of this slab with Cl, CO and an adatom, a finer k-mesh than the energies' moved an energy of adsorption by up to 0.008 eV (0.5%), a wider cell (where the site was the same) by 0.005 eV (0.3%), and more held layers by 0.01 eV (0.7%), where the percentages are of those energies' mean size. The clean slab has no moment in rev-vdW-DF2, but r²SCAN+rVV10 has a magnetic state that is 20 meV an atom lower, which isn't used.", "method": "Plane-wave PAW DFT in our DFT code. rev-vdW-DF2 made the structures and vibrations, from starts that learned potentials proposed, and r²SCAN+rVV10, optB88-vdW and RPBE are single points on those structures. optB88-vdW is close kin to rev-vdW-DF2, so their agreement shows little, and RPBE has no dispersion, so it binds large fragments too weakly. A star marks what is adsorbed. Each fragment is alone in its cell on a clean face, where a film that grows is crowded and rough. Energies are electronic, with no zero-point energy unless they say so. The slab is Co48Si48, with its lowest 48 atoms held, in a cell of 1.17 nm² by 22.5 Å, with a dipole correction. Its k-mesh is 2×2 shifted for structures and 3×3 for energies, which are extrapolated from a Gaussian smearing of 0.2 eV. Each energy had a search for lower electronic states. rev-vdW-DF2's also tested for a magnet, and the other methods have spin only where it found one. Wavenumbers are with the slab held still, so by the reduced mass the stretch of a bond to one of its atoms is too low, by up to about half where that atom is much the lighter. Reactants and products are each at their lowest found, and apart, from runs that aren't among those timed here. Atoms count as bonded within 1.22 times the sum of their covalent radii plus 0.1 Å, and hollows of different stacking aren't told apart.", "search": "The learned potential PET-MAD began 18 scans and 40 guesses with the bonds half made, and refined the lowest, which it also tried at 24 other places. Another learned potential climbed from 32 copies of the lowest tops. DFT tried 2 of the lowest paths, and a lower one may exist. Moves between sites and conformers are taken to be faster than the step. One calculator jumped between all these structures, which is the likely cause of any warning on its trajectory's energy.", "known_errors": ["Against 15 barriers of small molecules on Ru, Rh, Ir and NiAl, derived from measurements (three are those of functionals that match molecular beams, one of them RPBE), the mean absolute error was 0.41 eV (46% of the mean size) in rev-vdW-DF2, 0.50 (55%) in r²SCAN+rVV10, 0.35 (39%) in optB88-vdW and 0.16 (18%) in RPBE. On average rev-vdW-DF2 put the 7 from the gas 0.56 eV (77%) too low, the 5 splittings on the surface 0.29 eV (31%) too low and the 3 recombinations 0.28 eV (22%) too high. In rev-vdW-DF2, 29 differences between them of over 0.2 eV (0.87 on average) were 58% off, and 86% had the right sign. So rev-vdW-DF2 missed our pass mark (0.2 eV and 25%, with differences under 50% off and 85% right in sign). RPBE met it. Trends between faces are barely tested. No measured case had a halogen, a precursor or a large ligand, or was on Mo or a silicide.", "A random 162 steps were searched again on PET-MAD alone, about three times as hard and from another seed. In rev-vdW-DF2 its top was over 0.1 eV lower (about 14% of a typical barrier) in 24, and that much higher in 11. Only 10 of the lower ones were converged saddles that lead to the products, and those were at most 0.5 eV lower.", "As a test of the program alone, VASP made r²SCAN+rVV10 single points on the same structures for 1099 steps of smaller fragments without spin. Its barriers differed from our DFT code's by a mean 0.004 eV (0.6% of their mean size), and by at most 0.03."], "outcome": "The top is a saddle that was converged on DFT's forces, with a negative curvature along its mode. DFT relaxations from its two sides gave the structures before and after it. Those could stop at 0.05 eV/Å, so either may be a shelf and no true minimum.", "top_above_the_reactants_eV": {"rev-vdW-DF2": 1.35, "r²SCAN+rVV10": 1.39, "optB88-vdW": 1.3, "RPBE": 1.43, "range": "0.13 eV, 10% of their mean size (0.09 eV without RPBE)"}, "reaction_energy_eV": {"rev-vdW-DF2": -0.39, "r²SCAN+rVV10": -0.52, "optB88-vdW": -0.44, "RPBE": -0.33, "range": "0.19 eV, 45% of their mean size (0.13 eV without RPBE)", "signs": "agree"}, "rates": {"about": "By transition-state theory, at kT/h over the highest in free energy of the top and the two sides, with no tunnelling, diffusion or count of equivalent paths. Where two fragments meet, a constant is per site, and is to be multiplied by both coverages. The adsorbate's atoms vibrate harmonically on a rigid slab, with imaginary modes and those under 50 cm⁻¹ raised to that, which understates the entropy of what is loosely bound.", "°C": [200, 300, 400], "forward": {"rev-vdW-DF2_zero_point_change_to_the_top_eV": -0.13, "rev-vdW-DF2_prefactor_over_the_top_at_300_°C_per_s": "2.0e+13", "log10_rate_constant_per_s": {"rev-vdW-DF2": [0.1, 2.5, 4.2], "r²SCAN+rVV10": [-0.3, 2.2, 3.9], "optB88-vdW": [0.7, 3.0, 4.6], "RPBE": [-0.7, 1.8, 3.6], "range": [1.4, 1.2, 1.0], "range_without_RPBE": [1.0, 0.8, 0.7]}}, "backward": {"rev-vdW-DF2_zero_point_change_to_the_top_eV": -0.06, "rev-vdW-DF2_prefactor_over_the_top_at_300_°C_per_s": "2.0e+13", "log10_rate_constant_per_s": {"rev-vdW-DF2": [-4.6, -1.4, 0.8], "r²SCAN+rVV10": [-6.4, -2.9, -0.4], "optB88-vdW": [-4.7, -1.4, 0.8], "RPBE": [-4.9, -1.6, 0.7], "range": [1.8, 1.5, 1.2], "range_without_RPBE": [1.8, 1.5, 1.2]}}}, "in_rev-vdW-DF2": {"apart": {"CHNH2*": "C to 1 Co and 1 Si; N to 1 Co", "CH*": "C to 2 Co and 2 Si", "NH2*": "N to 1 Co and 1 Si"}, "along_the_path": {"before": {"eV_against_the_top_on_the_structures_mesh": -1.33, "parting_C1–N3_Å": 1.41, "bonded": "C to 1 Co and 1 Si; N to 1 Co"}, "top": {"eV_against_the_top_on_the_structures_mesh": 0.0, "parting_C1–N3_Å": 2.09, "bonded": "C to 1 Co and 2 Si; N to 1 Co"}, "after": {"eV_against_the_top_on_the_structures_mesh": -1.26, "parting_C1–N3_Å": 3.29, "bonded": "C to 2 Co and 2 Si; N to 1 Co and 1 Si"}}, "at_the_top": {"bonds_to_the_slab_Å": {"C1–Si(s)": [1.84, 2.03], "C1–Co(s)": [1.98], "N3–Co(s)": [1.88]}, "own_bonds_Å": {"C1–H2": 1.09, "N3–H4": 1.02, "N3–H5": 1.02}, "bader_charge_e": -1.41, "bader_charges_e": {"C1": -1.26, "H2": 0.09, "N3": -0.96, "H4": 0.36, "H5": 0.36}, "work_function_eV": {"clean": 4.79, "with_it": 4.39}, "d_band_centre_of_the_bonded_atoms_when_clean_eV": -1.05, "largest_move_of_a_slab_atom_Å": 0.31, "wavenumbers_cm-1": "424i 138 197 325 444 501 528 633 711 801 898 1473 3084 3394 3513", "structure_Å": "C1 0.00 0.00 0.91; H2 -0.38 -0.51 1.80; N3 1.74 0.60 1.90; H4 1.47 1.52 2.24; H5 1.93 -0.06 2.65; Si(s) 0.06 -1.30 -0.64; Si(s) -0.61 1.52 0.08; Co(s) 1.79 0.17 0.06"}}, "doubts": ["Some of these results are doubtful; see the notes after them."], "notes_on_the_results": {"doubts": ["NH2* has a moment, but r²SCAN+rVV10 would make the whole slab a magnet. So that method ran without spin, and its energy includes rev-vdW-DF2's change with spin, of -0.00 eV."]}, "run_times": ["a search for a fragment's poses with the learned potential PET-MAD (101 atoms): 309 s on 16 vCPUs (AMD EPYC).", "a search for a step's saddles with the learned potential PET-MAD (101 atoms): 1,582 s on 16 vCPUs (AMD EPYC).", "rev-vdW-DF2 search for a saddle and its ends in our DFT code, with the learned potential PET-MAD choosing the steps (101 atoms): 1,227 s on 16 vCPUs (AMD EPYC).", "rev-vdW-DF2 relaxation of a slab in our DFT code (96 atoms): 26 s on 16 vCPUs (AMD EPYC).", "rev-vdW-DF2 single point on a slab in our DFT code, with a search for lower electronic states, 3 runs (96 to 101 atoms): 20 to 611 s each on 16 vCPUs (AMD EPYC).", "r²SCAN+rVV10 single point on a slab in our DFT code, with a search for lower electronic states, 2 runs (96 to 101 atoms): 140 to 233 s each on 16 vCPUs (AMD EPYC).", "optB88-vdW single point on a slab in our DFT code, with a search for lower electronic states, 2 runs (96 to 101 atoms): 38 to 80 s each on 16 vCPUs (AMD EPYC).", "RPBE single point on a slab in our DFT code, with a search for lower electronic states, 2 runs (96 to 101 atoms): 33 to 93 s each on 16 vCPUs (AMD EPYC).", "searches for saddles and their ends with a learned potential, and not DFT (101 atoms): 30 s on one shared H100.", "rev-vdW-DF2 force constants of an adsorbate by finite differences in our DFT code (101 atoms): 584 s on 16 vCPUs (AMD EPYC)."]}